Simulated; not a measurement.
{"formula": "NbW2B4", "space_group": "Immm", "property": "plasma frequency and Fermi velocity", "method": {"name": "r²SCAN", "program": "The DFT code and BoltzTraP2 26.3.1", "known_error": "In our tests on 28 metals, its plasma frequencies missed the measured ones by 13% in the median and were mostly too high, most of all in the magnets Fe and FeSn, at 1.7 and 2.6 times the measured."}, "notes": ["BoltzTraP2 interpolated the bands from 484 irreducible k-points. The sums over the Fermi surface are at 300 K, without spin–orbit coupling. The plasma frequency is Drude's, unscreened. All electrons are taken to have one mean free path λ, which isn't calculated. Correlations that make electrons heavier are left out."], "values": {"plasma_frequency_eV": 6.2, "rms_fermi_velocity_1e5_m_per_s": 6.91, "resistivity_times_mean_free_path_1e-16_ohm_m2": 9.4, "lowest_plasma_frequency_eV": 5.82, "highest_plasma_frequency_eV": 6.45, "resistivity_times_mean_free_path_along_best_axis_1e-16_ohm_m2": 8.79, "resistivity_times_mean_free_path_along_worst_axis_1e-16_ohm_m2": 10.5}, "structure": {"cell": {"a": 3.095, "b": 3.209, "c": 13.873}, "sites": [["Nb", "2a", 0, 0, 0], ["W", "4j", 0.5, 0, 0.186], ["B", "4i", 0, 0, 0.4339], ["B", "4j", 0.5, 0, 0.364]], "relaxed_in": "r²SCAN", "starting_structure": "a calculated one from the Alexandria database"}, "ground_state": {"method": "r²SCAN", "program": "dft", "energy_above_hull_meV_per_atom": 8, "magnetic_order": "none"}, "notes_on_the_results": {"notes": ["The plasma frequency is 6.45 eV along a, 6.32 along b and 5.82 along c, with a root mean square of 6.20. On their own k-mesh, these sums have 0.30 states per eV and atom at the Fermi level.", "The resistivity times λ is 8.79 × 10⁻¹⁶ Ω m² along a, 9.08 along b and 10.5 along c, with a harmonic mean of 9.40."]}, "run_times": {"this_property": ["r²SCAN single point with band energies, 2 runs (7 atoms, 675 k-points): 11 s (bands at 192 k-points) and 14 s (bands at 320 k-points) on 4 vCPUs (AMD EPYC).", "r²SCAN single point with band energies (7 atoms, 675 k-points, bands at 484 k-points): 6 s on 16 vCPUs (AMD EPYC).", "BoltzTraP2, band interpolation and Boltzmann transport, 2 runs (7 atoms): 11 s (4 bands, 192 irreducible k-points) and 15 s (5 bands, 484 irreducible k-points) on 4 vCPUs (Intel Xeon).", "Together these used 5.0 vCPU-minutes."]}}